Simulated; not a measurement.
{"material": "amorphous Si₉₀Al₁₀ oxide", "nominal_atomic_percent": {"Al": 3.39, "O": 66.1, "Si": 30.51}, "how_its_cells_were_made": "The learned potential PET-MAD-S 1.6 cooled 6 melts of about 100 atoms (starting temperature 3900 to 4500 K) at 85 to 99 K/ps, with its pressure corrected to DFT's, to 45% of their starting temperature, and then to 300 K in a few ps. VASP, in r²SCAN+rVV10 without spin, then relaxed each glass's atoms and volume at 0 K. Springs kept the hot anions from pairing. So fast a quench leaves more disorder than a real glass has, and the composition may really crystallise or unmix.", "cell": "Number 1 of 6. One cell's values scatter about the glass's.", "atoms_in_the_cell": {"Al": 4, "O": 66, "Si": 30}, "structure": {"method": "A learned potential's quench, last relaxed in r²SCAN+rVV10 by our DFT code.", "cubic_cell_side_angstrom": 11.45, "positions_angstrom": {"Al": [[5.04, 8.67, 9.79], [4.17, 10.34, 0.29], [6.98, 10.67, 9.87], [4.89, 2.06, 0.01]], "O": [[0.01, 1.7, 2.1], [10.6, 8.11, 7.07], [3.21, 5.84, 0.84], [3.37, 9.64, 10.28], [2.71, 6.4, 6.86], [10.16, 3.96, 1.9], [4.88, 10.79, 5.55], [6.56, 1.37, 2.59], [10.88, 0.79, 10.51], [5.81, 5.55, 1.05], [6.16, 7.99, 1.97], [9.08, 1.78, 3.21], [3.32, 8.85, 6.34], [4.3, 2.3, 9.83], [4.63, 4.86, 10.23], [3.8, 9.3, 1.61], [0.59, 4.98, 6.42], [4.13, 0.97, 3.58], [0.35, 3.6, 8.69], [4.39, 7.78, 8.46], [8.61, 11.06, 10.91], [4.34, 4.02, 7.73], [10.86, 6.17, 2.96], [4.6, 8.54, 4.08], [5.7, 10.14, 10.9], [1.74, 6.06, 4.36], [11.44, 1.24, 5.15], [6.78, 0.57, 8.85], [2.95, 4.12, 5.55], [8.29, 10.86, 2.08], [1.55, 0.14, 0.67], [6.65, 9.15, 8.92], [10.72, 10.71, 1.34], [5.96, 8.48, 6.31], [8.12, 7.47, 7.48], [9.22, 1.87, 0.7], [7.85, 10.1, 6.95], [6.51, 3.36, 8.92], [0.54, 10.18, 5.9], [1.65, 7.72, 11.08], [1.72, 1.32, 9.73], [7.7, 11.43, 4.56], [9.27, 8.76, 0.52], [9.27, 0.69, 6.48], [1.85, 8.3, 8.51], [10.2, 3.18, 6.65], [0.09, 8.07, 4.53], [9.69, 6.17, 0.52], [2.45, 0.35, 5.44], [0.86, 10.13, 10.07], [2.32, 2.41, 7.44], [10.04, 5.6, 7.92], [5.73, 10.46, 2.74], [9.65, 7.56, 9.62], [4.97, 7.58, 11.1], [1.01, 11.05, 3.35], [6.6, 1.83, 11.11], [8.73, 2.04, 9.58], [4.35, 3.38, 0.97], [7.47, 7.16, 11.16], [0.04, 1.18, 7.76], [4.45, 1.95, 6.01], [4.48, 0.56, 0.99], [1.53, 7.48, 2.23], [9.61, 9.74, 5.14], [0.68, 5.48, 0.77]], "Si": [[0.92, 0.21, 10.59], [9.37, 1.17, 10.74], [10.71, 5.43, 1.53], [0.99, 11.42, 4.95], [2.01, 5.41, 5.8], [7.92, 0.64, 3.1], [7.12, 8.74, 7.38], [4.69, 9.18, 5.56], [5.2, 0.5, 2.5], [9.64, 7.17, 8.02], [3.54, 3.12, 6.67], [4.0, 0.65, 5.17], [7.07, 1.99, 9.56], [8.61, 10.86, 5.76], [9.22, 10.3, 0.92], [3.09, 7.8, 7.56], [10.0, 2.38, 2.02], [1.83, 6.65, 0.85], [5.04, 8.99, 2.59], [10.93, 8.97, 5.71], [10.58, 1.61, 6.49], [1.13, 2.16, 8.46], [11.0, 4.36, 7.46], [1.92, 8.89, 10.0], [0.7, 6.97, 3.53], [9.05, 7.38, 11.14], [4.91, 3.66, 9.19], [4.46, 4.88, 0.42], [6.12, 7.08, 0.61], [0.49, 0.16, 1.93]]}}, "density": {"method": "The volume that VASP's r²SCAN+rVV10 gave after the learned potential's quench.", "known_error": "It was 4% from the measured density (root mean square) in 45 oxide glasses and dense films.", "g_per_cm3": 2.22}, "thermal_conductivity": {"method": "Calculated by the harmonic theory of Allen and Feldman, in r²SCAN+rVV10 without spin, by our plane-wave PAW DFT code. That relaxed the cell's atoms again at its volume, to 0.003 eV/Å, and found its force constants by perturbation theory, at 500 eV and Γ. They were interpolated to 4×4×4 wavevectors, with the long-ranged forces of the Born charges. A mode's diffusivity sums its couplings to the others by the heat flux, and we gave that sum's delta function a Gaussian's standard deviation of 1.5 meV, which is four spacings of the lower half of the modes. The modes have Bose–Einstein statistics, and the structure is frozen at every temperature. Anharmonicity, the long free paths of sound waves, any electrons' heat and a film's interfaces are left out.", "known_error": "It usually reads low, and it failed its check on films. For about 55 bulk oxide glasses at room temperature, it gave a median 0.8 of the measured value, and 0.65 to 1.1 for eight in ten. About a quarter of those were measured as diffusivities, which we multiplied by our own heat capacities. For 19 oxide and nitride films the median was 0.8 too, but that range was 0.5 to 1.6, and it predicted the changes between one laboratory's films no better than assuming none. In–Zn and In–Ga–Zn oxides read 0.45 to 0.75, and no oxide of Hf or Zr could be checked. Other temperatures are nearly unchecked, and the cold values can be much lower still, as Si₃N₄'s was at 100 K.", "at_300_k_w_per_m_k": 0.891, "along_x_y_and_z_at_300_k_w_per_m_k": [0.772, 1.02, 0.881], "by_temperature_w_per_m_k": {"100 K": 0.439, "150 K": 0.612, "200 K": 0.734, "250 K": 0.823, "300 K": 0.891, "400 K": 0.985, "500 K": 1.04, "600 K": 1.08}}, "dielectric_response": {"method": "Perturbation theory in r²SCAN+rVV10 by our DFT code, on a shifted 2×2×2 mesh, with the ions' part from the harmonic modes at Γ. One soft mode can dominate that part in a cell.", "known_error": "These weren't themselves checked against measurements. In 356 oxide cells both constants were a median 2% above those of a method in VASP, whose static constant erred by about 25% against measured oxides. That one was 1.6 to 1.8 times too high for five of nine films with much La or Zr, and only 0.4 to 0.6 of the four highest measured constants, those of Nb₂O₅, SrTa₂O₆, LaLuO₃ and a bismuth borate.", "electronic_dielectric_constant": 2.15, "static_dielectric_constant": 3.95, "mean_born_charges_e": {"Al": 2.56, "O": -1.6, "Si": 3.18}}, "run_times": ["r²SCAN+rVV10 relaxation, perturbation theory with a field and Allen–Feldman sums in our DFT code (100 atoms): 420 s on 16 vCPUs (AMD EPYC)."]}